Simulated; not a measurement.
{"step": "Ti(N(CH3)2)2(Cp)* → Ti(N(CH3)2)(Cp)* + N(CH3)2*", "abbreviations": {"Cp": "cyclopentadienyl, C5H5"}, "face": "TiSi(210)", "about": "Part of a network of reactions for the thermal atomic layer deposition of TiSi on itself. The slab was cut from the crystal at rev-vdW-DF2's lattice (a = 6.520, b = 3.632, c = 4.994 Å), and is 8.2 Å thick, with its lowest 56% of atoms held and Si outermost. In rev-vdW-DF2 it had the lowest surface energy of 38 endings of 9 low-index faces that aren't polar, each in its smallest cell, at chemical potentials midway between those of the film's equilibria with its two neighbouring solids. In rev-vdW-DF2's tests of this slab with Cl, CO and an adatom, a finer k-mesh than the energies' moved an energy of adsorption by up to 0.005 eV (0.3%), a wider cell (where the site was the same) by 0.006 eV (0.4%), and more held layers by 0.03 eV (1.6%), where the percentages are of those energies' mean size.", "method": "Plane-wave PAW DFT in our DFT code. rev-vdW-DF2 made the structures and vibrations, from starts that learned potentials proposed, and r²SCAN+rVV10, optB88-vdW and RPBE are single points on those structures. optB88-vdW is close kin to rev-vdW-DF2, so their agreement shows little, and RPBE has no dispersion, so it binds large fragments too weakly. A star marks what is adsorbed. Each fragment is alone in its cell on a clean face, where a film that grows is crowded and rough. Energies are electronic, with no zero-point energy unless they say so. The slab is Ti64Si64, with its lowest 72 atoms held, in a cell of 1.95 nm² by 25 Å, with a dipole correction. Its k-mesh is 2×2 shifted for structures and 2×2 shifted for energies, which are extrapolated from a Gaussian smearing of 0.2 eV. Each energy had a search for lower electronic states. rev-vdW-DF2's also tested for a magnet, and the other methods have spin only where it found one. Wavenumbers are with the slab held still, so by the reduced mass the stretch of a bond to one of its atoms is too low, by up to about half where that atom is much the lighter. Reactants and products are each at their lowest found, and apart, from runs that aren't among those timed here. Atoms count as bonded within 1.22 times the sum of their covalent radii plus 0.1 Å, and hollows of different stacking aren't told apart.", "search": "The learned potential PET-MAD began 18 scans and 40 guesses with the bonds half made, and refined the lowest, which it also tried at 24 other places. Another learned potential climbed from 32 copies of the lowest tops. DFT tried 2 of the lowest paths, and a lower one may exist. Moves between sites and conformers are taken to be faster than the step. One calculator jumped between all these structures, which is the likely cause of any warning on its trajectory's energy.", "known_errors": ["Against 15 barriers of small molecules on Ru, Rh, Ir and NiAl, derived from measurements (three are those of functionals that match molecular beams, one of them RPBE), the mean absolute error was 0.41 eV (46% of the mean size) in rev-vdW-DF2, 0.50 (55%) in r²SCAN+rVV10, 0.35 (39%) in optB88-vdW and 0.16 (18%) in RPBE. On average rev-vdW-DF2 put the 7 from the gas 0.56 eV (77%) too low, the 5 splittings on the surface 0.29 eV (31%) too low and the 3 recombinations 0.28 eV (22%) too high. In rev-vdW-DF2, 29 differences between them of over 0.2 eV (0.87 on average) were 58% off, and 86% had the right sign. So rev-vdW-DF2 missed our pass mark (0.2 eV and 25%, with differences under 50% off and 85% right in sign). RPBE met it. Trends between faces are barely tested. No measured case had a halogen, a precursor or a large ligand, or was on Mo or a silicide.", "In all 26 whole reactions that were checked against tabulated enthalpies (of metal halides, carbonyls and RuO₄), all four methods put the way from the gaseous precursor to the film too far uphill, by a mean 1.6 to 1.9 eV a molecule (47% to 57% of the mean size). Their spread doesn't show this error, and how it's shared among the steps is unknown.", "A random 162 steps were searched again on PET-MAD alone, about three times as hard and from another seed. In rev-vdW-DF2 its top was over 0.1 eV lower (about 14% of a typical barrier) in 24, and that much higher in 11. Only 10 of the lower ones were converged saddles that lead to the products, and those were at most 0.5 eV lower.", "As a test of the program alone, VASP made r²SCAN+rVV10 single points on the same structures for 1099 steps of smaller fragments without spin. Its barriers differed from our DFT code's by a mean 0.004 eV (0.6% of their mean size), and by at most 0.03."], "outcome": "The top is a saddle that was converged on DFT's forces, with a negative curvature along its mode. DFT relaxations from its two sides gave the structures before and after it. Those could stop at 0.05 eV/Å, so either may be a shelf and no true minimum.", "top_above_the_reactants_eV": {"rev-vdW-DF2": 0.37, "r²SCAN+rVV10": 0.43, "optB88-vdW": 0.37, "RPBE": 0.15, "range": "0.28 eV, 85% of their mean size (0.06 eV without RPBE)"}, "reaction_energy_eV": {"rev-vdW-DF2": -0.16, "r²SCAN+rVV10": -0.1, "optB88-vdW": -0.09, "RPBE": -0.37, "range": "0.28 eV, 156% of their mean size (0.07 eV without RPBE)", "signs": "agree"}, "rates": {"about": "By transition-state theory, at kT/h over the highest in free energy of the top and the two sides, with no tunnelling, diffusion or count of equivalent paths. Where two fragments meet, a constant is per site, and is to be multiplied by both coverages. The adsorbate's atoms vibrate harmonically on a rigid slab, with imaginary modes and those under 50 cm⁻¹ raised to that, which understates the entropy of what is loosely bound.", "°C": [200, 300, 400], "forward": {"rev-vdW-DF2_zero_point_change_to_the_top_eV": -0.07, "rev-vdW-DF2_prefactor_over_the_top_at_300_°C_per_s": "3.4e+13", "log10_rate_constant_per_s": {"rev-vdW-DF2": [10.3, 10.9, 11.3], "r²SCAN+rVV10": [9.6, 10.3, 10.9], "optB88-vdW": [10.3, 10.9, 11.3], "RPBE": [12.6, 12.8, 13.0], "range": [3.0, 2.5, 2.1], "range_without_RPBE": [0.7, 0.6, 0.4]}}, "backward": {"rev-vdW-DF2_zero_point_change_to_the_top_eV": -0.02, "rev-vdW-DF2_prefactor_over_the_top_at_300_°C_per_s": "5.8e+12", "log10_rate_constant_per_s": {"rev-vdW-DF2": [7.4, 8.3, 9.0], "r²SCAN+rVV10": [7.3, 8.3, 9.0], "optB88-vdW": [8.2, 9.0, 9.6], "RPBE": [7.4, 8.4, 9.0], "range": [0.9, 0.7, 0.6], "range_without_RPBE": [0.9, 0.7, 0.6]}}}, "in_rev-vdW-DF2": {"apart": {"Ti(N(CH3)2)2(Cp)*": "Ti to 2 Si and 2 Ti; N to 1 Ti (×2)", "Ti(N(CH3)2)(Cp)*": "Ti to 2 Si and 3 Ti; N to 1 Ti", "N(CH3)2*": "N to 1 Si and 1 Ti"}, "along_the_path": {"before": {"eV_against_the_top_on_the_structures_mesh": -0.35, "parting_Ti1–N15_Å": 2.26, "bonded": "Ti to 2 Si and 2 Ti; N to 1 Ti (×2)"}, "top": {"eV_against_the_top_on_the_structures_mesh": 0.0, "parting_Ti1–N15_Å": 3.58, "bonded": "Ti to 2 Si and 2 Ti; N to 1 Ti (×2)"}, "after": {"eV_against_the_top_on_the_structures_mesh": -0.26, "parting_Ti1–N15_Å": 4.77, "bonded": "Ti to 3 Si and 2 Ti; N to 1 Ti (×2)"}}, "at_the_top": {"bonds_to_the_slab_Å": {"Ti1–Si(s)": [2.68, 2.7], "Ti1–Ti(s)": [3.01, 3.08], "N6–Ti(s)": [2.15], "N15–Ti(s)": [1.99]}, "own_bonds_Å": {"Ti1–C2": 2.55, "Ti1–N6": 2.09, "C2–N6": 1.47, "N6–C7": 1.47, "C11–N15": 1.46, "N15–C16": 1.46, "Ti1–C20": 2.38, "Ti1–C22": 2.37, "C20–C22": 1.42, "Ti1–C24": 2.39, "C22–C24": 1.42, "Ti1–C26": 2.39, "C24–C26": 1.42, "Ti1–C28": 2.38, "C20–C28": 1.42, "C26–C28": 1.42}, "bader_charge_e": -0.13, "bader_charges_e": {"Ti1": 1.4, "C2": 0.26, "N6": -1.16, "C7": 0.31, "C11": 0.33, "N15": -1.1, "C16": 0.33, "C20": -0.12, "C22": -0.15, "C24": -0.15, "C26": -0.15, "C28": -0.14}, "work_function_eV": {"clean": 4.58, "with_it": 3.87}, "d_band_centre_of_the_bonded_atoms_when_clean_eV": 1.03, "largest_move_of_a_slab_atom_Å": 0.4, "wavenumbers_cm-1": "40i 57 63 75 84 92 110 128 157 171 178 183 202 225 234 254 261 266 269 280 285 326 335 352 433 485 512 587 590 775 779 796 824 831 867 874 884 920 1005 1013 1016 1022 1043 1050 1056 1057 1092 1096 1104 1106 1125 1185 1193 1250 1351 1358 1366 1371 1382 1392 1405 1410 1419 1425 1426 1427 1428 1440 1441 1474 2722 2846 2849 2856 2886 2895 2899 2945 2949 2959 3005 3007 3123 3132 3138 3149 3157", "structure_Å": "Ti1 0.00 0.00 1.72; C2 1.36 2.03 2.47; H3 1.35 2.08 3.57; H4 1.89 1.09 2.17; H5 2.00 2.84 2.07; N6 0.00 2.09 1.90; C7 -0.86 2.98 2.70; H8 -0.82 2.73 3.77; H9 -0.53 4.03 2.58; H10 -1.90 2.90 2.35; C11 3.09 -2.66 2.53; H12 2.36 -3.25 1.93; H13 4.03 -3.25 2.56; H14 2.71 -2.59 3.57; N15 3.31 -1.35 1.94; C16 4.07 -0.54 2.89; H17 4.20 0.49 2.53; H18 5.08 -0.97 3.07; H19 3.56 -0.51 3.88; C20 -0.60 0.06 4.02; H21 -0.40 0.94 4.63; C22 0.30 -1.03 3.84; H23 1.29 -1.11 4.26; C24 -0.34 -1.98 3.01; H25 0.06 -2.94 2.71; C26 -1.63 -1.47 2.66; H27 -2.38 -1.97 2.05; C28 -1.78 -0.21 3.29; H29 -2.64 0.45 3.20; Si(s) 0.92 0.32 -0.78; Ti(s) -1.55 -0.52 -0.81; Ti(s) -0.36 2.39 -0.19; Si(s) 0.62 -1.95 -0.04; Ti(s) 3.12 -1.05 -0.02"}}, "notes": ["Whatever has over nine atoms other than H is in a wider cell than the rest. Each energy is taken against its own cell's clean slab."], "run_times": ["a search for a fragment's poses with the learned potential PET-MAD (157 atoms): 1,186 s on 16 vCPUs (AMD EPYC).", "a search for a step's saddles with the learned potential PET-MAD (157 atoms): 972 s on 16 vCPUs (AMD EPYC).", "rev-vdW-DF2 search for a saddle and its ends in our DFT code, with the learned potential PET-MAD choosing the steps (157 atoms): 5,331 s on 16 vCPUs (Intel Xeon).", "rev-vdW-DF2 relaxation of a slab in our DFT code (128 atoms): 98 s on 16 vCPUs (AMD EPYC).", "rev-vdW-DF2 single point on a slab in our DFT code, with a search for lower electronic states, 3 runs (128 to 157 atoms): 214 to 486 s each on 16 vCPUs (AMD EPYC, Intel Xeon).", "r²SCAN+rVV10 single point on a slab in our DFT code, with a search for lower electronic states, 2 runs (128 to 157 atoms): 248 to 603 s each on 16 vCPUs (Intel Xeon).", "optB88-vdW single point on a slab in our DFT code, with a search for lower electronic states, 2 runs (128 to 157 atoms): 58 to 244 s each on 16 vCPUs (AMD EPYC, Intel Xeon).", "RPBE single point on a slab in our DFT code, with a search for lower electronic states, 2 runs (128 to 157 atoms): 49 to 58 s each on 16 vCPUs (AMD EPYC).", "searches for saddles and their ends with a learned potential, and not DFT (157 atoms): 34 s on one shared H100.", "rev-vdW-DF2 force constants of an adsorbate by finite differences in our DFT code, 5 runs (157 atoms): 1,247 to 2,351 s each on 16 vCPUs (AMD EPYC, Intel Xeon)."]}